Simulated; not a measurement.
{"formula": "ScIn2S4", "space_group": "Imma", "property": "phonon spectrum", "method": {"name": "harmonic phonons by finite displacements in r²SCAN", "program": "The DFT code for the forces and phonopy 4.13 for the interpolation, with our own scripts for the force constants and sums", "known_error": "In our tests on crystals that r²SCAN makes metals without moments, the entropy at 298 K was typically 2% from the measured one and at worst 13% too low (13 crystals), the highest optical frequency at Γ, without any longitudinal shift, typically 4% and at worst 14% (14), and the zone's boundary wasn't tested."}, "notes": ["The force constants are from frozen waves at 5 distinct wavevectors, on a superlattice that is at least 15 Å across.", "The electrons are smeared by 0.15 eV, which weakens any anomaly that comes from the Fermi surface.", "The sums over the modes are given whether or not the crystal survives to each temperature, and leave out anharmonicity, thermal expansion and the electrons' part.", "The k-points can move a metal's low modes far: in our tests a denser mesh raised one by half in one metal, and made a large imaginary one real in another.", "An instability that the Fermi surface causes between the calculated wavevectors could be missed, as could a weak one to a uniform strain.", "The Debye temperature is that of a Debye spectrum with the same mean frequency, and can lie far from the usual one, which rests on the sound waves.", "The dispersion's lines are in the reciprocal axes of the conventional cell, and run from Γ up to the wave that doubles the primitive cell. A point with * is interpolated, which is least sure for the lowest branches, and can make a real mode imaginary.", "Wavevectors q are in the reciprocal axes of the conventional cell."], "structure": {"cell": {"a": 7.654, "b": 7.735, "c": 11.039}, "sites": [["Sc", "4c", 0.25, 0.25, 0.25], ["In", "4a", 0, 0, 0], ["In", "4e", 0, 0.25, 0.625], ["S", "8h", 0, 0.0209, 0.2423], ["S", "8i", 0.2356, 0.25, 0.0147]], "relaxed_in": "r²SCAN", "starting_structure": "a calculated one from the Alexandria database"}, "values": {"has_imaginary_modes": false, "highest_frequency_cm-1": 325, "optical_frequencies_at_gamma_cm-1": [56, 60, 61, 73, 81, 85, 87, 94, 95, 96, 134, 173, 174, 175, 178, 184, 194, 196, 199, 204, 207, 219, 222, 227, 230, 233, 237, 248, 254, 254, 262, 267, 277, 279, 294, 294, 299, 301, 307], "frequencies_at_zone_boundary_cm-1": {"q = (1/2, 0, 1/2)": [37, 42, 58, 59, 61, 67, 73, 75, 83, 89, 101, 126, 130, 140, 150, 155, 170, 170, 172, 184, 186, 192, 199, 202, 210, 214, 223, 224, 227, 229, 234, 236, 240, 256, 264, 267, 281, 282, 288, 291, 310, 310], "q = (0, 0, 1)": [40, 50, 54, 67, 68, 69, 72, 79, 89, 92, 100, 110, 137, 141, 143, 144, 145, 155, 162, 177, 180, 188, 200, 201, 209, 211, 214, 216, 217, 229, 236, 239, 252, 255, 255, 261, 271, 285, 293, 298, 308, 325], "q = (0, 1/2, 1/2)": [44, 45, 50, 50, 59, 76, 77, 80, 82, 86, 112, 113, 122, 124, 136, 154, 161, 174, 177, 179, 196, 200, 203, 204, 208, 209, 217, 222, 225, 230, 244, 247, 250, 252, 253, 259, 279, 287, 288, 297, 307, 321], "q = (1/2, 1/2, 0)": [50, 50, 52, 52, 71, 71, 80, 80, 89, 89, 97, 97, 122, 122, 155, 155, 160, 160, 168, 168, 182, 182, 197, 197, 211, 211, 215, 215, 226, 226, 238, 238, 244, 244, 266, 266, 280, 280, 291, 291, 314, 314]}, "dispersion_cm-1": {"(ζ, 0, 0)": {"ζ = 0": [0, 0, 0, 56, 60, 61, 73, 81, 85, 87, 94, 95, 96, 134, 173, 174, 175, 178, 184, 194, 196, 199, 204, 207, 219, 222, 227, 230, 233, 237, 248, 253, 254, 262, 267, 277, 279, 294, 294, 299, 301, 307], "ζ = 1/2*": [36, 50, 57, 65, 65, 66, 69, 71, 78, 86, 105, 114, 142, 152, 152, 156, 156, 168, 179, 185, 190, 191, 199, 201, 206, 206, 215, 228, 228, 231, 237, 239, 239, 251, 269, 275, 280, 283, 284, 288, 307, 314], "ζ = 1": [40, 50, 54, 67, 68, 69, 72, 79, 89, 92, 100, 110, 137, 141, 143, 144, 145, 155, 162, 177, 180, 188, 200, 201, 209, 211, 214, 216, 217, 229, 236, 239, 252, 255, 255, 261, 271, 285, 293, 298, 308, 325]}, "(0, ζ, 0)": {"ζ = 0": [0, 0, 0, 56, 60, 61, 73, 81, 85, 87, 94, 95, 96, 134, 173, 174, 175, 178, 184, 194, 196, 199, 204, 207, 219, 222, 227, 230, 233, 237, 248, 253, 254, 262, 267, 277, 279, 294, 294, 299, 301, 307], "ζ = 1/2*": [36, 41, 55, 55, 64, 66, 80, 80, 90, 92, 101, 110, 111, 139, 142, 153, 157, 173, 180, 184, 184, 200, 202, 203, 209, 211, 212, 224, 231, 233, 241, 246, 250, 250, 252, 261, 280, 286, 291, 295, 307, 322], "ζ = 1": [40, 50, 54, 67, 68, 69, 72, 79, 89, 92, 100, 110, 137, 141, 143, 144, 145, 155, 162, 177, 180, 188, 200, 201, 209, 211, 214, 216, 217, 229, 236, 239, 252, 255, 255, 261, 271, 285, 293, 298, 308, 325]}, "(0, 0, ζ)": {"ζ = 0": [0, 0, 0, 56, 60, 61, 73, 81, 85, 87, 94, 95, 96, 134, 173, 174, 175, 178, 184, 194, 196, 199, 204, 207, 219, 222, 227, 230, 233, 237, 248, 253, 254, 262, 267, 277, 279, 294, 294, 299, 301, 307], "ζ = 1/2*": [25, 36, 56, 56, 62, 64, 64, 80, 83, 89, 98, 111, 115, 135, 162, 167, 176, 179, 180, 183, 187, 190, 199, 203, 207, 214, 220, 223, 228, 230, 233, 247, 253, 255, 256, 259, 274, 288, 300, 301, 303, 323], "ζ = 1": [40, 50, 54, 67, 68, 69, 72, 79, 89, 92, 100, 110, 137, 141, 143, 144, 145, 155, 162, 177, 180, 188, 200, 201, 209, 211, 214, 216, 217, 229, 236, 239, 252, 255, 255, 261, 271, 285, 293, 298, 308, 325]}}, "density_of_states": {"bin_width_cm-1": 20, "percent_of_modes": [0, 2, 7, 9, 7, 4, 4, 5, 8, 8, 10, 10, 8, 5, 7, 4, 1]}, "mean_frequency_cm-1": 178, "mean_frequency_by_element_cm-1": {"Sc": 191, "In": 107, "S": 211}, "debye_temperature_of_the_mean_frequency_K": 342, "widest_gap_cm-1": 0, "zero_point_energy_meV_per_atom": 33.1, "vibrational_free_energy_meV_per_atom": {"50 K": 32, "100 K": 28, "200 K": 10, "298 K": -20, "600 K": -153, "1000 K": -388}, "vibrational_entropy_J_per_K_mol_atoms": {"50 K": 4.0, "100 K": 11.4, "200 K": 24.3, "298 K": 33.2, "600 K": 50.0, "1000 K": 62.6}, "isochoric_heat_capacity_J_per_K_mol_atoms": {"50 K": 6.9, "100 K": 14.9, "200 K": 21.4, "298 K": 23.2, "600 K": 24.5, "1000 K": 24.8}, "isochoric_specific_heat_at_298_K_J_per_g_K": 0.403, "mean_on_site_force_constant_N_per_m": {"Sc": 110, "In": 104, "S": 93}, "rms_displacement_along_one_axis_at_298_K_Å": {"Sc": 0.11, "In": 0.117, "S": 0.114}, "rms_displacement_along_one_axis_at_0_K_Å": {"Sc": 0.05, "In": 0.043, "S": 0.056}, "rms_displacement_by_axis_at_298_K_Å": {"Sc": {"a": 0.107, "b": 0.114, "c": 0.108}, "In": {"a": 0.115, "b": 0.118, "c": 0.118}, "S": {"a": 0.107, "b": 0.122, "c": 0.114}}}, "ground_state": {"method": "r²SCAN", "program": "dft", "energy_above_hull_meV_per_atom": 83, "magnetic_order": "none"}, "notes_on_the_results": {"notes": ["The zone's boundary is listed only where a wave doubles the cell. The softest mode there has 73% of its kinetic energy on In and 24% on S, and moves the atoms mostly along b. In moves furthest.", "The spectrum has no gap wider than 6 cm⁻¹."]}, "run_times": {"this_property": ["r²SCAN single point (14 atoms, 128 k-points): 23 s on 4 vCPUs (AMD EPYC).", "r²SCAN single point, 64 runs: from 18 s (14 atoms, 128 k-points) to 48 s (28 atoms, 64 k-points) on 16 vCPUs (AMD EPYC), summing to 38 min.", "phonopy, phonon spectrum and thermal properties from given force constants (14 atoms): 2 s on 4 vCPUs (Intel Xeon).", "phonopy, phonon density of states from given force constants (14 atoms): 2 s on 4 vCPUs (Intel Xeon).", "phonopy, phonon dispersion from given force constants (14 atoms): 1 s on 4 vCPUs (Intel Xeon).", "Together these used 10 vCPU-hours."]}}